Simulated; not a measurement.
{"formula": "NaGe3AsP2", "space_group": "Pmc2_1", "property": "spin–orbit splittings at the band edges", "method": {"name": "r²SCAN with spin–orbit coupling", "program": "dft", "known_error": "In our tests on 11 semiconductors with no atom heavier than tellurium, r²SCAN's split-off energies were typically 5% under the measured ones (in Carrier and Wei, arXiv:cond-mat/0403409), while its gaps are usually too narrow, and its spin splittings have had only one test against measurement (Sakano et al., arXiv:1205.3005)."}, "notes": ["The bands, and so the gap, were made self-consistent with spin–orbit coupling, with no atom moved.", "Coordinates of k are in the reciprocal axes of the conventional cell.", "The remaining notes are on the crystal's structure and ground state.", "The gap in r²SCAN is typically 20 to 30% too narrow, by our tests."], "values": {"r²SCAN_gap_without_the_coupling_eV": 1.33, "r²SCAN_gap_with_the_coupling_eV": 1.32, "valence_top_at": "near k = (0.01, 0, 0.46)", "conduction_bottom_at": "zone-boundary point k = (0.5, 0, 0)", "valence_spin_splitting_meV": 4, "conduction_spin_splitting_meV": 0, "conduction_spin_splitting_coefficient_α_eV_Å": "under 0.05"}, "structure": {"cell": {"a": 3.684, "b": 8.494, "c": 10.441}, "sites": [["Na", "2a", 0, 0.119, 0], ["Ge", "2a", 0, 0.2146, 0.2853], ["Ge", "2a", 0, 0.4953, 0.8529], ["Ge", "2b", 0.5, 0.3141, 0.5897], ["As", "2b", 0.5, 0.423, 0.9979], ["P", "2a", 0, 0.2674, 0.7235], ["P", "2b", 0.5, 0.1365, 0.4208]], "relaxed_in": "r²SCAN", "starting_structure": "a calculated one, made by putting other elements into a structure from the Materials Project or the Crystallography Open Database and relaxing it with the learned potential PET-OMat"}, "ground_state": {"method": "r²SCAN", "program": "dft", "energy_above_hull_meV_per_atom": 3, "magnetic_order": "none"}, "notes_on_the_results": {"notes": ["Without the coupling, neither edge is a threefold level that lies clear of the other bands, so no split-off energy is given.", "Spins at the valence edge: the band's two branches lie 3.8 meV apart. The edge lies 0.035 Å⁻¹ from the zone-boundary point k = (0, 0, 0.5), where time reversal makes them meet, and 4.6 meV higher than the band there. That is more than the splitting, so the edge has been moved by something else, and no linear coefficient describes it.", "Spins at the conduction edge: the band's two branches lie within 1 meV of each other. Near the zone-boundary point k = (0.5, 0, 0) they have no splitting that is linear in k, or one with a coefficient under 0.05 eV Å. The fit gives about 0.011, which is too small to be resolved here."]}, "run_times": {"this_property": ["r²SCAN+SOC single point with band energies (14 atoms, 36 k-points, with a search for the band edges over many further k-points): 98 s on 16 vCPUs (Intel Xeon)."]}}